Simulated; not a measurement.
{"formula": "Ca2PdCu4Ge3", "space_group": "P-4m2", "property": "Bader charges", "method": {"name": "r²SCAN, with Bader's analysis of the density", "program": "our DFT code", "known_error": "In our tests on over 100 crystals, our DFT code's and VASP's mean charges of an element differed by 0.01 e in the median, and by about 0.3 e at most, in perchlorates, where our DFT code's match a calculation with all the electrons."}, "notes": ["Sites are numbered by element in the order of the structure's list, and are given only where an element's atoms differ by 0.05 e or more.", "A Bader charge is not an oxidation state: in a salt it's usually smaller, and in an alloy it also counts how the atoms share the space.", "Our own script averages the atoms' charges, and gives any maximum of the density on a bond between two like atoms of a non-metal or metalloid to those atoms.", "Electrons between the atoms, as in an electride, count as an atom's unless the density has a maximum there."], "values": {"mean_charges_e": {"Ca": 1.42, "Pd": -0.56, "Cu": -0.22, "Ge": -0.47}, "charges_of_unlike_sites_e": {"Cu1": -0.17, "Cu2": -0.17, "Cu3": -0.27, "Ge1": -0.27, "Ge2": -0.56}, "mean_basin_volumes_Å3": {"Ca": 13.5, "Pd": 20.4, "Cu": 15.5, "Ge": 20.7}}, "structure": {"cell": {"a": 4.094, "c": 10.236}, "sites": [["Ca", "2g", 0, 0.5, 0.2532], ["Pd", "1a", 0, 0, 0], ["Cu", "1c", 0.5, 0.5, 0.5], ["Cu", "1d", 0, 0, 0.5], ["Cu", "2g", 0, 0.5, 0.8603], ["Ge", "1b", 0.5, 0.5, 0], ["Ge", "2g", 0, 0.5, 0.6293]], "relaxed_in": "r²SCAN", "starting_structure": "a calculated one from the Alexandria database"}, "ground_state": {"method": "r²SCAN", "program": "our DFT code", "energy_above_hull_meV_per_atom": 73, "magnetic_order": "none"}, "run_times": {"this_property": ["Our DFT code, r²SCAN single point with Bader charges (10 atoms, 486 k-points): 40 s on 4 vCPUs (AMD EPYC)."]}}